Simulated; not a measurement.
{"formula": "CaMgSi", "space_group": "P4/nmm", "property": "orbital make-up of the electronic states", "method": {"name": "r²SCAN, with Löwdin's projections of the states", "program": "our DFT code", "known_error": "In our tests on 61 crystals, our DFT code and VASP agreed within 0.05 eV on a centre and 1 point on a share nine times in ten, but another choice of orbitals often changes a share by 10 to 60% of itself, and typically moves a centre by 0.1 eV, or by 0.3 for an early metal's d and 0.7 for a metal's p."}, "notes": ["Our DFT code projects the states on free atoms' orbitals, made orthogonal by Löwdin's method, and our own script averages over energy, so counts and shares are approximate.", "A shell's centre is the mean energy of the middle 80% of its filled states, over all its element's atoms, and its marks are the means around their 10% and 90% points. Its count includes its share of the bonds, so a formally empty shell has one too.", "Energies are from the valence-band top, and states are counted down to −17 eV. A shell may have gaps between its marks, so its centre is a mean and needn't be a level. Weight in a distant band can pull a mark far out, and the centre too.", "The shares of the highest filled and the lowest empty state are means over any states that are degenerate with them. Those within 0.3 eV can differ, since a flatter band nearby can outweigh that state.", "The rest of the states lies in shells that aren't named, such as most elements' outer s, or in no orbital, as between the atoms. Most metals' empty p shells aren't projected on, so their neighbours' counts and shares take in part of that weight.", "The empty d shell of Ca is projected on for the shares, and not for the counts.", "The d shell of Ca is wide enough to take in part of the neighbours' states, so its weight in the filled states can be too high."], "caution": "The crystal's structure or ground state is in some doubt; see the notes after the results.", "values": {"filled_shells": {"Si 3p": {"electrons_per_atom": 4.5, "centre_eV": -2.01, "lower_mark_eV": -3.7, "upper_mark_eV": -0.8}}, "shares_within_0.3_eV_of_the_valence_band_top_percent": {"Si 3p": 83, "Ca 3d": 13, "the rest": 4}, "shares_within_0.3_eV_of_the_conduction_band_bottom_percent": {"Ca 3d": 57, "Si 3p": 6, "the rest": 37}, "shares_of_the_highest_filled_state_percent": {"Si 3p": 95, "the rest": 4}, "shares_of_the_lowest_empty_state_percent": {"Ca 3d": 75, "the rest": 25}}, "structure": {"origin_choice": 2, "cell": {"a": 4.381, "c": 7.282}, "sites": [["Ca", "2c", 0.25, 0.25, 0.3455], ["Mg", "2a", 0.75, 0.25, 0], ["Si", "2c", 0.25, 0.25, 0.7692]], "relaxed_in": "r²SCAN", "starting_structure": "a calculated one from the Alexandria database"}, "ground_state": {"method": "r²SCAN", "program": "our DFT code", "energy_above_hull_meV_per_atom": 25, "magnetic_order": "none"}, "notes_on_the_results": {"notes": ["The remaining notes are on the crystal's structure and ground state.", "The crystal lies 25 meV per atom above another structure of this formula, a measured one (COD 4000954) in space group Pnma.", "In r²SCAN, a gap as narrow as this crystal's is often half the real one, or less."]}, "run_times": {"this_property": ["Our DFT code, r²SCAN single point with density of states, 2 runs (6 atoms, 196 k-points, 1,352-point k-mesh for the density of states): 15 to 16 s each on 4 vCPUs (Intel Xeon).", "Of these, the runs added for the analysis of the shells (methods run: r²SCAN) used 64 vCPU-seconds.", "Of these, the runs added for the analysis of the band edges (methods run: r²SCAN) used 60 vCPU-seconds.", "A calculation may also rest on runs that weren't added for it."]}}